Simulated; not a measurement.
{"formula": "CsAl(NH2)4", "space_group": "P4/n", "property": "effective masses", "method": {"name": "r²SCAN+rVV10 without spin–orbit coupling or phonons, as the bare bands' conductivity masses, averaged over each edge's carriers at 300 K", "program": "The DFT code and BoltzTraP2 26.3.1", "known_error": "We have no test on bands as narrow as its holes', whose masses depend strongly on the functional, and whose real carriers often hop as small polarons, while in our tests the electrons' masses of 12 semiconductors were 8% off HSE06's."}, "notes": ["A carrier's mass is the harmonic mean over directions.", "The distance to the next band is the least at one k-point, among the states within 0.1 eV of the edge.", "Coordinates of k are in the reciprocal axes of the conventional cell.", "The remaining notes are on the crystal's structure and ground state.", "The gap in r²SCAN+rVV10 is typically 20 to 30% too narrow, by our tests."], "caution": "The crystal's structure or ground state is in some doubt; see the notes after the results.", "values": {"electron_mass_mₑ": 0.41, "electron_masses_by_direction_mₑ": {"in the ab plane": 0.4, "along c": 0.43}, "electron_density_of_states_mass_mₑ": 0.41, "effective_density_of_conduction_states_at_300_K_per_cm3": 6.5e+18, "conduction_bottom_at": "Γ", "distance_to_the_next_conduction_band_eV": 0.97, "hole_mass_mₑ": 6.8, "hole_masses_by_direction_mₑ": {"in the ab plane": 14, "along c": 3.4}, "hole_density_of_states_mass_mₑ": 11, "effective_density_of_valence_states_at_300_K_per_cm3": 9.4e+20, "valence_top_at": "near k = (0.45, 0.48, 0.09)", "distance_to_the_next_valence_band_eV": 0.0}, "structure": {"origin_choice": 2, "cell": {"a": 7.389, "c": 5.212}, "sites": [["Cs", "2c", 0.25, 0.25, 0.2491], ["Al", "2a", 0.25, 0.75, 0], ["N", "8g", 0.0762, 0.6698, 0.2283], ["H", "8g", 0.0345, 0.4095, 0.7959], ["H", "8g", 0.0702, 0.7283, 0.404]], "relaxed_in": "r²SCAN+rVV10", "starting_structure": "a measured one from the Crystallography Open Database"}, "ground_state": {"method": "r²SCAN+rVV10", "program": "dft", "energy_above_hull_meV_per_atom": 0, "magnetic_order": "none"}, "notes_on_the_results": {"notes": ["The remaining notes are on the crystal's structure and ground state.", "Its volume ends 7% smaller than in the measured structure from which it began, which is beyond the usual error."]}, "run_times": {"this_property": ["r²SCAN+rVV10 single point with band energies, 6 runs (28 atoms, 45 k-points): from 7 s (bands at 33 k-points) to 16 s (bands at 320 k-points) on 16 vCPUs (AMD EPYC), summing to 64 s.", "r²SCAN+rVV10 single point with band energies (28 atoms, 45 k-points, bands at 1 k-point): 9 s on 4 vCPUs (AMD EPYC).", "BoltzTraP2, band interpolation and Boltzmann transport (28 atoms, 7 bands, 401 irreducible k-points): 14 s on 4 vCPUs (AMD EPYC).", "Together these used 19 vCPU-minutes."]}}